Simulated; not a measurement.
{"film": "amorphous In–Ga–Zn oxide (In:Ga:Zn = 5:1:6)", "defect": "one added H", "series": "Added H atoms in amorphous In–Ga–Zn oxide (In:Ga:Zn = 5:1:6), from site to site", "method": "Plane-wave PAW DFT in our DFT code, at the one k-point (¼, ¼, ¼) and at the film's own fixed lattice. r²SCAN found the structures, with the middle of a smooth cutoff at 330 eV in the searches and then at 540 eV. HSE06, DD-PBE0 and HISS are single points at those structures, at 510 eV. DD-PBE0 has 1/ε∞ = 0.256 of exact exchange, by the film's calculated ε∞, and HISS is a double range-separated hybrid. An even number of electrons was relaxed without spin, and then tested for a lower magnetic state in r²SCAN, but in the hybrids only at saddles with a narrow gap. \"HSE06, relaxed\" is no single point, but has each structure converged again in HSE06. At each charge DFT relaxed starting structures about the site, and for a full shell that stayed there a learned potential proposed more. The lowest form at the site was taken, which needn't be the lowest in the cell. Where hops were searched, it then settled, step by step, into any lower minimum that it reaches with its electrons kept, either over less than 0.2 eV or, if that minimum is no hop away, by a way no higher than its lowest hop. Values are for the settled form unless they say otherwise. H was searched throughout one sphere, of radius 3.5 Å about an O, so its forms lie at different places. At +1 it's a hydroxyl. At −1 it was searched as H⁻ on metal, and separately as a hydroxyl beside two electrons that metals trap within 4.2 Å of the H, and a level takes the lower of those in each method unless it says otherwise. That second search mostly began by drawing two metals together as the O between them made way. It had no learned potential, hops or settling, so how fast its form arises is unknown, and charge 0 wasn't started from it. A hop moves an O or H by over 1.5 Å to another site, or changes what an H is bonded to. It keeps any trapped electrons at every minimum and saddle on its way, and in r²SCAN has a barrier back of at least 0.15 eV. Its barrier is r²SCAN's highest saddle over the start, with no zero-point energy or correction for images. Where it has several, those within 0.1 eV of that one were tested too, and some lower ones, as where its prefactor is large. Its rate adds the waiting time over any of them that lengthens the wait by a quarter or more in some method. An untested one may still be the slowest. A rate is along that one way, and counts no time in any minimum but the start. A hop's end may fall further. A single hop may be undone, so these aren't the activation energies of diffusion. Climbing-image nudged elastic bands (NEBs) ran towards the likeliest neighbouring minima. A saddle was sought at each hump, and any that converged was relaxed down both sides, until saddles, or NEBs with no hump, joined the two ends, or a few rounds had run. The lowest hops found are given, with each sort of end in turn. Rates are from harmonic transition-state theory with quantum modes and no thermal expansion, times Skodje and Truhlar's tunnelling factor for a parabolic barrier. A prefactor is one saddle's rate divided by exp(−barrier/kT), so it includes the zero-point energy, which the barrier leaves out. Every method's rate has r²SCAN's prefactor, in which any other mode within 15 cm⁻¹ of zero counts as 15. The modes are the whole cell's, at the lower cutoff. Structures and charges are r²SCAN's. In, Ga and Zn count as bonded to O within 2.65, 2.35 and 2.5 Å, and to H within 2.45, 2.2 and 2.25. A bond to O is broken or made if it passes that by 0.15 Å on both sides. Coordinates are in Å from the O, the vacant site, the H or the middle of two H.", "film's_making": "The film is modelled by 7 cubic, periodic and stoichiometric cells of 162 atoms, with no surface and no hydrogen of their own. A learned potential cooled each from a melt, at 10 K/ps from 1,900 to 700 K, at no pressure. 1 more of this film's cells was dropped for beginning to crystallise. r²SCAN relaxed the cells to zero pressure, though a cube keeps a shear stress of about 1 GPa, and aged them: it put a vacancy (neutral, and +2) or a proton at each O, or a hydride beside each metal atom, relaxed, undid that and relaxed again, and kept any form that was over 0.04 eV lower with no O–O or metal–metal bond. A wider search can still find lower ones. A sputtered or ALD film isn't made so, and its structure may differ.", "known_errors": "At 34 sites r²SCAN's search was repeated with twice the effort and another seed. Of their 50 lowest barriers, 37 stayed within 0.05 eV. The rest moved by a median of 24%, and three several-fold, mostly as the defect began in another form. At the full cutoff and with opposite finite differences, 12 hops' r²SCAN prefactors moved by 0.08 of a decade (root mean square; 20%), but the harmonic approximation itself wasn't tested. Converged again in cells eight times as large, in r²SCAN at the lower cutoff, 61 barriers moved by 0.10 eV (root mean square; 12% of their mean), and most where the defect rearranges the film widely. Nine more had saddles whose filled level lay over r²SCAN's conduction edge or within 0.3 eV of it, and at least four of those ionised. Even with their electrons kept at the defect, the nine fell by 25% on average (17% in HSE06 at those structures), and two by over 75%. At the same structures, 31 r²SCAN barriers differed in VASP by 0.05 eV (root mean square; 6%). Against the RPA at the same structures, 36 barriers of defects with H were on average 12% lower in r²SCAN, and 7 to 8% in HSE06 and DD-PBE0, while HISS's scattered by 12%. For 24 of bare vacancies, the root mean square difference was 5% in HSE06 and DD-PBE0, 10% in r²SCAN and 14% in HISS. ", "lab_check": "We found no measurement of single hops in a film, or of H⁻'s, so only H⁺'s long-range diffusion was tested. For H⁺ in crystalline In₂O₃, HSE06's diffusivity at 450 °C was 6 times the measured one, within our bar of 30 times, but its activation energy was 44% (0.21 eV) too high, which misses our bar of 25%. In amorphous InGaZnO₄, HSE06's diffusivity (a geometric mean of eight cells) was off from four measured ones by a factor of 12 (from the logarithms' root mean square), within the bar of 30, being about 12 times too low at 100 °C and 19 times too high at 400. Its activation energy was 54% (0.44 eV) over the slope through those four, which misses the bar of 25%, and the other methods' were 46 to 68% over. The search was widened after the first comparison, in which HSE06 had a factor of 14 and 61%. The four are from one study, by way of a later paper's figure, of films rich in H whose ratio we took to be 1:1:1, and don't lie on one line: deuterium's slope up to 200 °C is 0.89 eV, and H's from 300 °C is 1.29. In crystalline ZnO, where we set no bar as measured slopes disagree, HSE06's diffusivity at 300 °C was about 85 times two measured ones, which traps may lower. Models of films' anneals and transistors' drift that were built on like calculations have missed their tests against measurements.", "cell": {"atoms": "In30 Ga6 Zn36 O90", "side_Å": 12.66, "film's_density_g/cm³": 6.14}, "site": "cell 1, site 103, an O that was chosen at random, apart from its cell's others", "charges": [{"charge": "+1", "start": {"hydrogen_is": "a hydroxyl", "hydrogen": [{"nearest_O_Å": 0.966, "next_O_Å": 2.38, "between_those_O_Å": 3.31, "nearest_O's_metals": "In at 2.16 Å (6 O), Zn at 2.16 Å (5 O), Zn at 2.18 Å (5 O)", "Bader_charge_e": 0.56}]}, "search": "18 relaxations at neighbouring places, 31 NEBs and 36 saddles", "hops": [{"hop": "the proton moves to another O", "saddles_on_the_way": 1, "H_moves_Å": [2.12], "film's_change": {"furthest_move": "Zn by 1.41 Å", "move_over_0.5_Å": "1 Zn", "bonds_broken": "2 Zn–O", "bonds_made": "1 Zn–O"}, "saddle": {"its_unstable_mode_moves_most": "H", "hydrogen": [{"nearest_O_Å": 0.984, "next_O_Å": 2.08, "between_those_O_Å": 2.94, "nearest_O's_metals": "Zn at 1.93 Å (4 O), Zn at 2.00 Å (4 O), Zn at 2.32 Å (5 O)", "Bader_charge_e": 0.6}], "atoms_within_3.5_Å_of_the_moving_H_xyz": "H 0.00 0.00 0.00; O 0.05 -0.96 0.22; O -1.27 1.65 -0.12; O 1.24 1.08 -1.46; Zn -1.75 -1.39 -0.34; Zn 0.23 -0.84 2.21; Zn 0.20 -0.34 -2.35; O -0.50 1.11 2.67; In 2.83 0.81 0.12; In 0.35 2.91 -0.49; O -1.54 -1.26 -2.26; Zn 1.66 -2.50 -0.42; O 2.08 -0.28 2.33; O 1.99 2.46 1.11; O 1.63 -1.74 -2.40; Zn -1.58 2.47 1.71; O 3.25 -1.26 -0.01", "imaginary_wavenumber_cm⁻¹": 113}, "end": {"hydrogen_is": "a hydroxyl", "hydrogen": [{"nearest_O_Å": 0.98, "next_O_Å": 1.85, "between_those_O_Å": 2.79, "nearest_O's_metals": "Zn at 2.00 Å (4 O), Zn at 2.10 Å (4 O), Zn at 2.13 Å (5 O)", "Bader_charge_e": 0.57}]}, "end_over_the_start_eV": {"r²SCAN": 0.32, "HSE06": 0.29, "DD-PBE0": 0.28, "HISS": 0.29, "HSE06, relaxed": 0.26}, "barrier_eV": {"r²SCAN": 0.85, "HSE06": 0.83, "DD-PBE0": 0.83, "HISS": 0.88, "HSE06, relaxed": 0.83}, "barrier's_range_across_methods": {"eV": 0.05, "percent_of_their_mean": 6}, "zero-point_change_eV": 0.0, "rates": {"100 °C": {"prefactor_THz": 5.4, "log10_of_the_rate_per_second": {"r²SCAN": 1.2, "HSE06": 1.5, "DD-PBE0": 1.5, "HISS": 0.9, "HSE06, relaxed": 1.5}, "range_in_decades": 0.6, "H's_rate_over_D's": 1.1}, "250 °C": {"prefactor_THz": 5.5, "log10_of_the_rate_per_second": {"r²SCAN": 4.5, "HSE06": 4.8, "DD-PBE0": 4.7, "HISS": 4.3, "HSE06, relaxed": 4.7}, "range_in_decades": 0.5, "H's_rate_over_D's": 1.1}, "400 °C": {"prefactor_THz": 5.4, "log10_of_the_rate_per_second": {"r²SCAN": 6.3, "HSE06": 6.5, "DD-PBE0": 6.5, "HISS": 6.2, "HSE06, relaxed": 6.5}, "range_in_decades": 0.4, "H's_rate_over_D's": 1.1}}}, {"hop": "the proton moves to another O", "saddles_on_the_way": 3, "H_moves_Å": [2.74], "film's_change": {"furthest_move": "Zn by 1.44 Å", "move_over_0.5_Å": "2 Zn", "bonds_broken": "2 Zn–O", "bonds_made": "2 Zn–O"}, "saddle": {"its_unstable_mode_moves_most": "H", "hydrogen": [{"nearest_O_Å": 1.227, "next_O_Å": 1.25, "between_those_O_Å": 2.47, "nearest_O's_metals": "Zn at 2.05 Å (5 O), Zn at 2.07 Å (4 O), Zn at 2.09 Å (5 O), Zn at 2.18 Å (4 O)", "Bader_charge_e": 0.59}], "atoms_within_3.5_Å_of_the_moving_H_xyz": "H 0.00 0.00 0.00; O -0.65 1.04 -0.04; O 0.62 -1.08 0.05; Zn -2.04 -0.30 0.69; Zn 0.89 -0.45 2.09; In 0.11 -0.93 -2.18; Zn 1.06 1.97 -1.03; O 1.85 0.34 -1.72; O -1.98 -1.34 -0.98; Zn 2.61 -0.57 0.05; O 0.96 1.48 2.18; O -1.08 -0.89 2.43; Zn -0.92 2.05 1.76; Zn -1.58 1.98 -1.60; Zn 0.33 -3.13 -0.02; O -1.13 0.49 -3.00", "imaginary_wavenumber_cm⁻¹": 1011}, "end": {"hydrogen_is": "a hydroxyl", "hydrogen": [{"nearest_O_Å": 0.986, "next_O_Å": 1.83, "between_those_O_Å": 2.81, "nearest_O's_metals": "Zn at 2.04 Å (4 O), Zn at 2.05 Å (5 O), Zn at 2.25 Å (4 O), In at 2.46 Å (6 O)", "Bader_charge_e": 0.58}]}, "end_over_the_start_eV": {"r²SCAN": 0.82, "HSE06": 0.83, "DD-PBE0": 0.83, "HISS": 0.89, "HSE06, relaxed": 0.82}, "barrier_eV": {"r²SCAN": 1.05, "HSE06": 1.05, "DD-PBE0": 1.06, "HISS": 1.17, "HSE06, relaxed": 1.05}, "barrier's_range_across_methods": {"eV": 0.12, "percent_of_their_mean": 11}, "zero-point_change_eV": -0.15, "rates": {"100 °C": {"prefactor_THz": 5200.0, "log10_of_the_rate_per_second": {"r²SCAN": 1.6, "HSE06": 1.5, "DD-PBE0": 1.4, "HISS": 0.0, "HSE06, relaxed": 1.5}, "range_in_decades": 1.6, "H's_rate_over_D's": 4.3}, "250 °C": {"prefactor_THz": 1400.0, "log10_of_the_rate_per_second": {"r²SCAN": 5.1, "HSE06": 5.0, "DD-PBE0": 4.9, "HISS": 3.9, "HSE06, relaxed": 5.0}, "range_in_decades": 1.1, "H's_rate_over_D's": 3.0}, "400 °C": {"prefactor_THz": 740.0, "log10_of_the_rate_per_second": {"r²SCAN": 7.0, "HSE06": 7.0, "DD-PBE0": 6.9, "HISS": 6.1, "HSE06, relaxed": 7.0}, "range_in_decades": 0.9, "H's_rate_over_D's": 2.4}}}, {"hop": "the proton moves to another O", "saddles_on_the_way": 3, "at_the_highest": "H turns on its O", "H_moves_Å": [3.86], "film's_change": {"furthest_move": "Zn by 1.33 Å", "move_over_0.5_Å": "2 Zn and 1 O", "bonds_broken": "4 Zn–O", "bonds_made": "2 Zn–O"}, "saddle": {"its_unstable_mode_moves_most": "H", "hydrogen": [{"nearest_O_Å": 0.98, "next_O_Å": 1.95, "between_those_O_Å": 2.84, "nearest_O's_metals": "In at 2.13 Å (5 O), In at 2.19 Å (6 O)", "Bader_charge_e": 0.57}], "atoms_within_3.5_Å_of_the_moving_H_xyz": "H 0.00 0.00 0.00; O 0.05 -0.97 0.13; O -0.04 1.54 -1.20; Zn -1.68 0.57 -0.98; In 2.17 -0.70 0.60; O 1.70 1.32 1.20; In -0.69 -2.07 1.80; O 2.47 0.01 -1.40; O -1.08 -0.66 -2.58; Zn 0.35 1.20 2.70; In 0.73 0.45 -2.95; In 0.49 3.17 -0.02; O -0.53 -0.40 3.15; O -2.68 1.96 0.20; O 1.46 -1.92 2.35", "imaginary_wavenumber_cm⁻¹": 96}, "end": {"hydrogen_is": "a hydroxyl", "hydrogen": [{"nearest_O_Å": 0.969, "next_O_Å": 2.2, "between_those_O_Å": 2.83, "nearest_O's_metals": "Zn at 2.03 Å (5 O), In at 2.16 Å (6 O), In at 2.30 Å (6 O)", "Bader_charge_e": 0.55}]}, "end_over_the_start_eV": {"r²SCAN": 0.87, "HSE06": 0.88, "DD-PBE0": 0.88, "HISS": 0.91}, "barrier_eV": {"r²SCAN": 1.13, "HSE06": 1.1, "DD-PBE0": 1.1, "HISS": 1.1, "HSE06, relaxed": 1.1}, "barrier's_range_across_methods": {"eV": 0.03, "percent_of_their_mean": 3}, "zero-point_change_eV": -0.02, "rates": {"100 °C": {"prefactor_THz": 85.0, "log10_of_the_rate_per_second": {"r²SCAN": -1.3, "HSE06": -0.9, "DD-PBE0": -0.9, "HISS": -0.9, "HSE06, relaxed": -1.0}, "range_in_decades": 0.4, "H's_rate_over_D's": 1.1}, "250 °C": {"prefactor_THz": 84.0, "log10_of_the_rate_per_second": {"r²SCAN": 3.1, "HSE06": 3.3, "DD-PBE0": 3.3, "HISS": 3.4, "HSE06, relaxed": 3.3}, "range_in_decades": 0.3, "H's_rate_over_D's": 1.1}, "400 °C": {"prefactor_THz": 82.0, "log10_of_the_rate_per_second": {"r²SCAN": 5.5, "HSE06": 5.7, "DD-PBE0": 5.7, "HISS": 5.7, "HSE06, relaxed": 5.6}, "range_in_decades": 0.2, "H's_rate_over_D's": 1.1}}, "notes": ["At the end, relaxing in HSE06 led to another structure, with a move of 0.7 Å, so that has no value."]}]}, {"charge": "−1", "start": {"hydrogen_is": "H on metal", "hydrogen": [{"nearest_O_Å": 2.495, "its_metals": "Zn at 1.67 Å (3 O), Zn at 1.77 Å (4 O)", "Bader_charge_e": -0.45}]}, "search": "43 relaxations at neighbouring places, 26 NEBs and 32 saddles", "ionising": "It can give electrons to the conduction band, as it becomes a hydroxyl. In r²SCAN the lowest such way found has its top 1.14 eV over the start. That is only an upper bound, and has no rate, since the band lies well over its true edge at this k-point.", "hops": [{"hop": "H moves among the metals", "saddles_on_the_way": 2, "H_moves_Å": [3.79], "film's_change": {"furthest_move": "O by 0.96 Å", "move_over_0.5_Å": "4 O and 1 Zn", "bonds_broken": "1 In–O and 3 Zn–O", "bonds_made": "3 Zn–O"}, "saddle": {"its_unstable_mode_moves_most": "H", "hydrogen": [{"nearest_O_Å": 2.388, "its_metals": "Zn at 1.74 Å (3 O), Zn at 1.90 Å (4 O)", "Bader_charge_e": -0.46}], "atoms_within_3.5_Å_of_the_moving_H_xyz": "H 0.00 0.00 0.00; Zn 0.38 0.62 1.58; Zn -0.76 -0.43 -1.69; O 0.36 -2.09 -1.10; O -0.28 -1.02 2.31; In 2.25 -1.10 -0.54; O -0.10 2.44 0.87; O 2.33 1.07 -0.49; In -0.48 -2.48 0.77; O 0.14 1.10 -2.53; O -2.31 1.47 -0.76; In 0.83 2.55 -1.17; O 1.82 -2.23 1.29; O -2.88 -1.13 1.10", "imaginary_wavenumber_cm⁻¹": 32}, "end": {"hydrogen_is": "H on metal", "hydrogen": [{"nearest_O_Å": 2.476, "its_metals": "Zn at 1.63 Å (4 O), In at 2.11 Å (5 O)", "Bader_charge_e": -0.43}]}, "end_over_the_start_eV": {"r²SCAN": 0.35, "HSE06": 0.25, "DD-PBE0": 0.24, "HISS": 0.18, "HSE06, relaxed": 0.23}, "barrier_eV": {"r²SCAN": 0.51, "HSE06": 0.48, "DD-PBE0": 0.48, "HISS": 0.51, "HSE06, relaxed": 0.47}, "barrier's_range_across_methods": {"eV": 0.04, "percent_of_their_mean": 8}, "zero-point_change_eV": -0.01, "other_saddles_that_slow_it": [{"over_r²SCAN's_highest_eV": {"r²SCAN": -0.06, "HSE06": -0.01, "DD-PBE0": -0.01, "HISS": -0.05}, "imaginary_wavenumber_cm⁻¹": 273, "zero-point_change_eV": 0.02, "prefactor_THz": {"100 °C": 0.23, "250 °C": 0.27, "400 °C": 0.3}}], "rates": {"100 °C": {"prefactor_THz": 0.69, "log10_of_the_rate_per_second": {"r²SCAN": 4.9, "HSE06": 4.8, "DD-PBE0": 4.9, "HISS": 4.8, "HSE06, relaxed": 5.0}, "range_in_decades": 0.2, "H's_rate_over_D's": 1.2}, "250 °C": {"prefactor_THz": 0.61, "log10_of_the_rate_per_second": {"r²SCAN": 6.7, "HSE06": 6.7, "DD-PBE0": 6.7, "HISS": 6.7, "HSE06, relaxed": 6.8}, "range_in_decades": 0.1, "H's_rate_over_D's": 1.1}, "400 °C": {"prefactor_THz": 0.57, "log10_of_the_rate_per_second": {"r²SCAN": 7.8, "HSE06": 7.7, "DD-PBE0": 7.7, "HISS": 7.7, "HSE06, relaxed": 7.8}, "range_in_decades": 0.1, "H's_rate_over_D's": 1.1}}, "notes": ["Its rates, and H's over D's (in r²SCAN), count the other saddle given too, while the barrier and the prefactor beside them are those of r²SCAN's highest alone. A height over it is from single points at both saddles, as the search left them, with spin tested only at a narrow gap. Relaxed HSE06 takes HSE06's."]}, {"hop": "from H on metal to a hydroxyl", "saddles_on_the_way": 1, "H_moves_Å": [1.87], "film's_change": {"furthest_move": "O by 0.61 Å", "move_over_0.5_Å": "1 O", "bonds_broken": "1 In–O and 1 Zn–O", "bonds_made": "2 In–O and 1 Zn–O"}, "saddle": {"its_unstable_mode_moves_most": "H", "hydrogen": [{"nearest_O_Å": 1.289, "next_O_Å": 2.71, "between_those_O_Å": 2.91, "nearest_O's_metals": "Ga at 1.86 Å (4 O), Zn at 2.02 Å (4 O), In at 2.24 Å (5 O)", "Bader_charge_e": 0.1}], "atoms_within_3.5_Å_of_the_moving_H_xyz": "H 0.00 0.00 0.00; O 1.11 0.55 -0.37; Zn 0.23 -0.99 1.46; Zn -1.99 -0.44 0.22; Ga 0.49 1.38 -1.91; O -0.65 0.05 -2.63; In 2.51 -1.05 -1.09; O 2.24 -1.59 1.04; Zn 1.95 2.15 0.52; O 0.03 2.84 0.88; O 0.15 0.09 3.09; O -2.54 0.77 1.66; O 1.16 -2.48 -1.76; In -0.79 -2.12 -2.49; O -0.73 2.70 -1.90; In -2.30 2.48 0.48; O -3.00 1.23 -1.12", "imaginary_wavenumber_cm⁻¹": 1325}, "end": {"hydrogen_is": "a hydroxyl", "hydrogen": [{"nearest_O_Å": 1.004, "next_O_Å": 2.65, "between_those_O_Å": 2.79, "nearest_O's_metals": "Ga at 1.89 Å (4 O), Zn at 2.07 Å (5 O), In at 2.32 Å (5 O)", "Bader_charge_e": 0.48}], "trapped_electrons": {"of_the_highest_filled_level": "Zn with 3 O has 17% (and gains 0.47 e), Zn with 3 O has 15% (and gains 0.51 e)", "closest_of_those_metals": "Zn–Zn at 2.57 Å, against 3.24 in the perfect film"}}, "end_over_the_start_eV": {"r²SCAN": 1.17, "HSE06": 1.24, "DD-PBE0": 1.26, "HISS": 1.51, "HSE06, relaxed": 1.22}, "barrier_eV": {"r²SCAN": 1.42, "HSE06": 1.53, "DD-PBE0": 1.55, "HISS": 1.8, "HSE06, relaxed": 1.54}, "barrier's_range_across_methods": {"eV": 0.38, "percent_of_their_mean": 24}, "zero-point_change_eV": -0.09, "rates": {"100 °C": {"prefactor_THz": 430.0, "log10_of_the_rate_per_second": {"HSE06": -6.1, "DD-PBE0": -6.4, "HISS": -9.6, "HSE06, relaxed": -6.2}, "range_in_decades": 3.5, "H's_rate_over_D's": 3.2}, "250 °C": {"prefactor_THz": 160.0, "log10_of_the_rate_per_second": {"HSE06": -0.6, "DD-PBE0": -0.8, "HISS": -3.1, "HSE06, relaxed": -0.6}, "range_in_decades": 2.5, "H's_rate_over_D's": 2.1}, "400 °C": {"prefactor_THz": 110.0, "log10_of_the_rate_per_second": {"HSE06": 2.5, "DD-PBE0": 2.4, "HISS": 0.6, "HSE06, relaxed": 2.5}, "range_in_decades": 2.0, "H's_rate_over_D's": 1.8}}, "notes": ["At the saddle, in r²SCAN, the highest filled level lies over the conduction edge or within 0.3 eV of it, so in a larger cell the band may take its electrons.", "At the end, in r²SCAN, the highest filled level lies over the conduction edge or within 0.3 eV of it, so in a larger cell the band may take its electrons."]}]}], "note_on_the_runs": "A run of rough relaxations has up to four, with the time of all and the steps of the longest.", "run_times": ["rough r²SCAN relaxations of a search, in our DFT code, 17 runs (163 atoms): 144 to 587 s each on 8 vCPUs (AMD EPYC).", "rough r²SCAN bands, with their saddles and descents, in our DFT code, 57 runs (163 atoms): 123 to 2,538 s each on 8 vCPUs (AMD EPYC, Intel Xeon).", "r²SCAN saddle search and single point, in our DFT code, 6 runs (163 atoms): 240 to 514 s each on 8 vCPUs (AMD EPYC, Intel Xeon).", "single points in HSE06, DD-PBE0, HISS, with the search for lower states, in our DFT code, 10 runs (163 atoms): 35 to 113 s each on one H200.", "HSE06 saddle search and single point, in our DFT code, 5 runs (163 atoms): 28 to 35 s each on one H200.", "r²SCAN relaxation and single point, in our DFT code, 5 runs (163 atoms): 201 to 229 s each on 8 vCPUs (AMD EPYC).", "HSE06 relaxation and single point, in our DFT code, 5 runs (163 atoms): 20 to 33 s each on one H200.", "the whole cell's rough r²SCAN force constants, by finite differences, in our DFT code, 7 runs (163 atoms): 162 to 228 s each on one H200.", "the whole cell's rough r²SCAN force constants, by finite differences, in our DFT code, 2 runs (163 atoms): 196 to 203 s each on one H100.", "single points in r²SCAN, HSE06, DD-PBE0, HISS, with the search for lower states, in our DFT code, 4 runs (163 atoms): 40 to 55 s each on one H100."]}